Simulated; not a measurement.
{"formula": "Sc2FeAl3", "space_group": "R-3m", "property": "optical response and colour of a metal", "method": {"name": "r²SCAN", "program": "dft", "known_error": "In our tests on 21 metals, its reflectance near 633 nm missed the measured one by 4 percentage points in the median, but by 19 to 28 in copper, TiN and AuAl₂, and in an earlier test by 38 in VN."}, "notes": ["The spectrum is that of independent particles, without local fields or spin–orbit coupling. The free electrons' damping isn't calculated, but taken as 0.1 eV. The transitions between bands are smeared by 0.1 eV, and their lifetimes, which would smooth peaks and dips, are left out.", "A reflectance is a flat surface's at normal incidence, and the colour is that of its mirror reflection in daylight. They and ε are means over polarisations. The film is free-standing and has that mean ε, and the sunlight is AM1.5G. The sphere is far smaller than the wavelength, and a value for a range is a mean over photon energy.", "These are the figures of the magnetic order that is given, and can change much with that order. The plasma energy and colour can be far off if the moments are false.", "The lowest plasmon is taken as the first energy at which ε₁ rises through zero with an ε₂ under 2, or under 5 if that zero is sharp. The strongest peak of energy loss can lie far higher. Over 8 eV ε₁ often grazes zero, so the plasmon can be many eV wide, and another zero could have counted. Its energy hasn't been tested against measurement.", "The remaining notes are on the crystal's structure and ground state.", "r²SCAN puts the magnetic metals Cr, Fe and Co too low in energy beside many of their compounds, so one that has been made can seem unstable, most of all where that element is among its competing phases.", "r²SCAN can give a metal moments that are too large, or that the real one lacks, and can choose the wrong order."], "caution": "The crystal's structure or ground state is in some doubt; see the notes after the results.", "values": {"unscreened_plasma_energy_of_free_electrons_eV": 4.23, "least_unscreened_plasma_energy_over_polarisations_eV": 4.03, "polarisation_of_plasmon_and_onset": "along c", "lowest_plasmon_eV": 15.64, "interband_onset_eV": null, "reflectance_percent": {"450 nm": 48, "550 nm": 50, "633 nm": 51, "650 nm": 52}, "permittivity_at_633_nm": {"ε1": 0.47, "ε2": 16}, "interband_ε2": {"0.5 eV": 46, "0.75 eV": 31, "1 eV": 21, "1.25 eV": 20, "1.5 eV": 22, "2 eV": 16, "3 eV": 12, "5 eV": 11}, "colour_CIELAB": {"L*": 76, "a*": -2, "b*": 2, "C*": 3}, "sunlight_absorbed_by_an_opaque_piece_percent": 44, "daylight_through_a_10_nm_film_percent": 26, "width_of_hyperbolic_range_eV": 0.0, "absorption_of_a_small_sphere_in_water_um2_per_um3": {"400 to 700 nm": 17, "700 to 1350 nm": 6.5}, "mean_interband_ε2_from_800_to_2500_nm": 26}, "structure": {"cell": {"a": 5.324, "c": 12.56}, "sites": [["Sc", "6c", 0, 0, 0.3734], ["Fe", "3a", 0, 0, 0], ["Al", "9d", 0.5, 0, 0.5]], "relaxed_in": "r²SCAN", "starting_structure": "a calculated one from the Alexandria database"}, "ground_state": {"method": "r²SCAN", "program": "dft", "energy_above_hull_meV_per_atom": 7, "magnetic_order": "ferromagnetic"}, "notes_on_the_results": {"notes": ["The free electrons' plasma energy is 4.23 eV (4.0 across c and 4.6 along c). The plasmon is given for light polarised along c, where the crystal conducts best. That polarisation's ε₁ first rises through zero at 1.17 eV, but with an ε₂ of 16 that is too damped to count as a plasmon. The lowest zero that is sharp, or has little loss, is the plasmon at 15.64 eV.", "Up to 8 eV, the mean ε₂ of the transitions between bands has a local peak of 12 at 5.2 eV. For light polarised along c, the ε₂ of the transitions between bands is already over 1 at 0.3 eV, the lowest energy that is looked at, so no onset is given. A clear window, in which it stays under 1 just above the plasmon, is looked for only where the plasmon lies under 5 eV.", "At 633 nm, by axis, ε is −1.4 + 15i across c and 4.3 + 19i along c.", "Between 0.5 and 5 eV, a small sphere of it in water absorbs with its most prominent peak at 4.56 eV, where its cross-section for each volume is 45 μm² per μm³ and ε is −0.01 + 9.3i for the polarisation that absorbs most. The sphere's plasmon needs ε₁ near −3.5 and a small ε₂.", "From 1.41 eV to 2.08 eV, ε₁ is negative for one polarisation and positive for another, and that is the widest of several such stretches. But to count as hyperbolic it has to be larger in size than ε₂ in both, and no such range is 0.05 eV wide. Within that stretch it comes nearest at 1.76 eV, where ε is −3.7 + 19i across c and 4.8 + 19i along c.", "The remaining notes are on the crystal's structure and ground state.", "The crystal lies 7 meV per atom above another structure of this formula, one built by analogy with a form of Sc₂RuAl₃, in space group P6_3/mmc."]}, "run_times": {"this_property": ["r²SCAN single point with independent-particle optics (6 atoms, 1,024 k-points, 73 bands, k·p interpolation between the k-points, spin-polarised): 2.3 min on 4 vCPUs (Intel Xeon)."]}}